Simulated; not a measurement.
{"formula": "Pd15PtCu4", "space_group": "P4/mmm", "property": "orbital make-up of the electronic states", "method": {"name": "r²SCAN, with Löwdin's projections of the states", "program": "our DFT code", "known_error": "In our tests on 61 crystals, our DFT code and VASP agreed within 0.05 eV on a centre and 1 point on a share nine times in ten, but another choice of orbitals often changes a share by 10 to 60% of itself, and typically moves a centre by 0.1 eV, or by 0.3 for an early metal's d and 0.7 for a metal's p."}, "notes": ["Our DFT code projects the states on free atoms' orbitals, made orthogonal by Löwdin's method, and our own script averages over energy, so counts and shares are approximate.", "A shell's centre is the mean energy of the middle 80% of its filled states, over all its element's atoms, and its marks are the means around their 10% and 90% points. Its count includes its share of the bonds, so a formally empty shell has one too.", "Energies are from the Fermi level, and states are counted down to −12 eV. A shell may have gaps between its marks, so its centre is a mean and needn't be a level. Weight in a distant band can pull a mark far out, and the centre too.", "Densities of states are of both spins, and are converged to about 5%, except beside narrow peaks and in dips. Those at the Fermi level are averaged over about 0.1 eV, so beside a steep edge they take in its tail.", "The rest of the states lies in shells that aren't named, such as most elements' outer s, or in no orbital, as between the atoms. Most metals' empty p shells aren't projected on, so their neighbours' counts and shares take in part of that weight.", "These states are calculated without spin–orbit coupling, which would split Pt 5d.", "The remaining notes are on the crystal's structure and ground state.", "The magnetic orders were compared without spin–orbit coupling, which is strong on Pt, and can change which is lowest."], "caution": "The crystal's structure or ground state is in some doubt; see the notes after the results.", "structure": {"cell": {"a": 3.86, "c": 19.223}, "sites": [["Pd", "1a", 0, 0, 0], ["Pd", "2e", 0, 0.5, 0.5], ["Pd", "2g", 0, 0, 0.2036], ["Pd", "2g", 0, 0, 0.4011], ["Pd", "4i", 0, 0.5, 0.1041], ["Pd", "4i", 0, 0.5, 0.3022], ["Pt", "1c", 0.5, 0.5, 0], ["Cu", "2h", 0.5, 0.5, 0.2031], ["Cu", "2h", 0.5, 0.5, 0.4011]], "relaxed_in": "r²SCAN", "starting_structure": "a calculated one from the Alexandria database"}, "values": {"filled_shells": {"Pd 4d": {"electrons_per_atom": 9.3, "centre_eV": -2.66, "lower_mark_eV": -4.8, "upper_mark_eV": -0.6}, "Pt 5d": {"electrons_per_atom": 9.0, "centre_eV": -2.95, "lower_mark_eV": -5.1, "upper_mark_eV": -0.4}, "Cu 3d": {"electrons_per_atom": 9.8, "centre_eV": -2.02, "lower_mark_eV": -3.7, "upper_mark_eV": -0.8}}, "states_at_the_fermi_level_per_eV_per_atom": 1.12, "mean_states_per_eV_per_atom_in_ranges_from_the_fermi_level": {"−1.5 to 0 eV": 1.82, "−0.3 to 0 eV": 1.27, "0 to 0.3 eV": 0.92, "0 to 1.5 eV": 0.41}, "shares_at_the_fermi_level_percent": {"Pd 4d": 81, "Pt 5d": 7, "Cu 3d": 4, "the rest": 8}, "states_at_the_fermi_level_per_eV_per_atom_of_its_element": {"Pd 4d": 1.22, "Pt 5d": 1.63, "Cu 3d": 0.2}}, "ground_state": {"method": "r²SCAN", "program": "our DFT code", "energy_above_hull_meV_per_atom": 8, "magnetic_order": "ferromagnetic", "kind_of_order_is_decided_in_this_method": false}, "notes_on_the_results": {"notes": ["Within 1.5 eV of the Fermi level the density of states, per eV and atom and averaged over about 0.1 eV, is highest (2.54) at −0.65 eV. Within 1.5 eV of the Fermi level it is lowest (0.23) at +1.00 eV.", "The remaining notes are on the crystal's structure and ground state.", "The magnetic order is undecided, since the lowest states are too close to rank with confidence. DFT often gives a metal weak moments that the real one lacks, so this one's may not be real.", "Spin–orbit coupling takes the ground state's largest spin moment from 0.34 to 0.07 μB."]}, "run_times": {"this_property": ["Our DFT code, r²SCAN single point with density of states (20 atoms, 243 k-points, 1,156-point k-mesh for the density of states, spin-polarised): 4.0 min on 16 vCPUs (Intel Xeon)."]}}